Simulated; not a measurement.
{"formula": "C12H8AgF6N6P", "space_group": "P-1", "property": "infrared spectrum", "method": {"name": "r²SCAN+rVV10, from the harmonic vibrations at Γ and the Born charges, with the response to a field in r²SCAN", "program": "dft", "known_error": "In our tests of r²SCAN on 200 measured infrared and Raman lines of 41 crystals, half of the frequencies were within 1.6% and nine in ten within 7%, soft ones worst, but no intensity was compared with a measurement."}, "notes": ["By symmetry, the optical modes are 48Ag, seen in Raman spectra alone; and 51Au, seen in infrared spectra alone.", "Only a few kinds of bond are examined in naming a mode's motion, so it may also stretch others.", "The lines are at their harmonic, transverse frequencies, and a negative one is imaginary. Stability away from Γ wasn't calculated. Intensities are areas, averaged over directions and for a mole of the formula as it's written. A relative one has the largest as 100, and is null where symmetry forbids the line. Only the main shares of the kinetic energy are given.", "Harmonic stretches of bonds to H lie several per cent above the real ones.", "The remaining notes are on the crystal's structure and ground state.", "r²SCAN+rVV10 puts Cu's and Ag's filled d levels too high, so such a compound's gap is typically 0.6 to 1.1 eV too narrow, and can close."], "caution": "Some of these results are doubtful; see the notes after them.", "values": {"infrared_active_lines": 51, "strongest_line_cm-1": 583, "its_intensity_km_per_mol": 1069, "total_intensity_km_per_mol": 8055, "highest_polar_longitudinal_frequency_cm-1": 3228, "lines": [{"frequency_cm-1": -19, "symmetry": "Au", "relative_intensity": 31, "raman_active": false, "kinetic_energy": "Ag 35%, N 34%, C 18%"}, {"frequency_cm-1": 43, "symmetry": "Ag", "relative_intensity": null, "raman_active": true, "kinetic_energy": "F 96%", "motion": "turns PF₆ groups"}, {"frequency_cm-1": 54, "symmetry": "Au", "relative_intensity": 3, "raman_active": false, "kinetic_energy": "Ag 46%, C 39%"}, {"frequency_cm-1": 64, "symmetry": "Au", "relative_intensity": 3, "raman_active": false, "kinetic_energy": "F 39%, Ag 33%"}, {"frequency_cm-1": 66, "symmetry": "Ag", "relative_intensity": null, "raman_active": true, "kinetic_energy": "F 97%", "motion": "turns PF₆ groups"}, {"frequency_cm-1": 72, "symmetry": "Au", "relative_intensity": 3, "raman_active": false, "kinetic_energy": "F 51%", "motion": "shifts PF₆ groups"}, {"frequency_cm-1": 83, "symmetry": "Ag", "relative_intensity": null, "raman_active": true, "kinetic_energy": "F 88%", "motion": "turns PF₆ groups"}, {"frequency_cm-1": 85, "symmetry": "Au", "relative_intensity": 2, "raman_active": false, "kinetic_energy": "C 46%, F 29%"}, {"frequency_cm-1": 105, "symmetry": "Ag", "relative_intensity": null, "raman_active": true, "kinetic_energy": "C 71%, N 16%", "motion": "turns C₁₂H₈N₆ groups"}, {"frequency_cm-1": 107, "symmetry": "Au", "relative_intensity": 0, "raman_active": false, "kinetic_energy": "C 42%, F 22%"}, {"frequency_cm-1": 112, "symmetry": "Ag", "relative_intensity": null, "raman_active": true, "kinetic_energy": "C 82%", "motion": "turns C₁₂H₈N₆ groups"}, {"frequency_cm-1": 123, "symmetry": "Ag", "relative_intensity": null, "raman_active": true, "kinetic_energy": "C 58%, N 28%", "motion": "turns C₁₂H₈N₆ groups"}, {"frequency_cm-1": 138, "symmetry": "Au", "relative_intensity": 4, "raman_active": false, "kinetic_energy": "N 41%, C 32%", "motion": "bends C₁₂H₈N₆ groups"}, {"frequency_cm-1": 144, "symmetry": "Ag", "relative_intensity": null, "raman_active": true, "kinetic_energy": "C 55%, N 29%", "motion": "bends C₁₂H₈N₆ groups"}, {"frequency_cm-1": 153, "symmetry": "Au", "relative_intensity": 11, "raman_active": false, "kinetic_energy": "C 54%, N 23%", "motion": "bends C₁₂H₈N₆ groups"}, {"frequency_cm-1": 163, "symmetry": "Au", "relative_intensity": 27, "raman_active": false, "kinetic_energy": "C 41%, N 33%, Ag 18%", "motion": "bends C₁₂H₈N₆ groups"}, {"frequency_cm-1": 166, "symmetry": "Ag", "relative_intensity": null, "raman_active": true, "kinetic_energy": "N 78%, C 18%", "motion": "bends C₁₂H₈N₆ groups"}, {"frequency_cm-1": 209, "symmetry": "Au", "relative_intensity": 0, "raman_active": false, "kinetic_energy": "Ag 54%, C 27%, N 15%"}, {"frequency_cm-1": 219, "symmetry": "Ag", "relative_intensity": null, "raman_active": true, "kinetic_energy": "C 56%, N 35%", "motion": "bends C₁₂H₈N₆ groups"}, {"frequency_cm-1": 261, "symmetry": "Ag", "relative_intensity": null, "raman_active": true, "kinetic_energy": "C 73%, N 21%", "motion": "bends C₁₂H₈N₆ groups"}, {"frequency_cm-1": 306, "symmetry": "Au", "relative_intensity": 0, "raman_active": false, "kinetic_energy": "F 99%", "motion": "bends PF₆ groups"}, {"frequency_cm-1": 307, "symmetry": "Au", "relative_intensity": 0, "raman_active": false, "kinetic_energy": "F 99%", "motion": "bends PF₆ groups"}, {"frequency_cm-1": 314, "symmetry": "Au", "relative_intensity": 0, "raman_active": false, "kinetic_energy": "F 99%", "motion": "bends PF₆ groups"}, {"frequency_cm-1": 324, "symmetry": "Au", "relative_intensity": 39, "raman_active": false, "kinetic_energy": "N 87%", "motion": "bends C₁₂H₈N₆ groups"}, {"frequency_cm-1": 349, "symmetry": "Ag", "relative_intensity": null, "raman_active": true, "kinetic_energy": "C 57%, N 32%", "motion": "bends C₁₂H₈N₆ groups"}, {"frequency_cm-1": 375, "symmetry": "Au", "relative_intensity": 25, "raman_active": false, "kinetic_energy": "C 64%, N 23%", "motion": "bends C₁₂H₈N₆ groups"}, {"frequency_cm-1": 417, "symmetry": "Au", "relative_intensity": 3, "raman_active": false, "kinetic_energy": "C 46%, N 35%, H 18%", "motion": "bends C₁₂H₈N₆ groups"}, {"frequency_cm-1": 418, "symmetry": "Ag", "relative_intensity": null, "raman_active": true, "kinetic_energy": "C 50%, N 29%, H 21%", "motion": "bends C₁₂H₈N₆ groups"}, {"frequency_cm-1": 441, "symmetry": "Au", "relative_intensity": 10, "raman_active": false, "kinetic_energy": "C 52%, N 41%", "motion": "bends C₁₂H₈N₆ groups"}, {"frequency_cm-1": 455, "symmetry": "Au", "relative_intensity": 35, "raman_active": false, "kinetic_energy": "C 56%, N 37%", "motion": "bends C₁₂H₈N₆ groups"}, {"frequency_cm-1": 463, "symmetry": "Ag", "relative_intensity": null, "raman_active": true, "kinetic_energy": "F 100%", "motion": "bends PF₆ groups"}, {"frequency_cm-1": 465, "symmetry": "Ag", "relative_intensity": null, "raman_active": true, "kinetic_energy": "F 100%", "motion": "bends PF₆ groups"}, {"frequency_cm-1": 466, "symmetry": "Ag", "relative_intensity": null, "raman_active": true, "kinetic_energy": "F 100%", "motion": "bends PF₆ groups"}, {"frequency_cm-1": 515, "symmetry": "Ag", "relative_intensity": null, "raman_active": true, "kinetic_energy": "N 56%, C 39%", "motion": "bends C₁₂H₈N₆ groups"}, {"frequency_cm-1": 544, "symmetry": "Au", "relative_intensity": 8, "raman_active": false, "kinetic_energy": "F 81%, P 19%", "motion": "bends PF₆ groups"}, {"frequency_cm-1": 547, "symmetry": "Au", "relative_intensity": 12, "raman_active": false, "kinetic_energy": "F 81%, P 18%", "motion": "bends PF₆ groups"}, {"frequency_cm-1": 547, "symmetry": "Ag", "relative_intensity": null, "raman_active": true, "kinetic_energy": "C 49%, N 18%, H 17%", "motion": "bends C₁₂H₈N₆ groups"}, {"frequency_cm-1": 550, "symmetry": "Au", "relative_intensity": 7, "raman_active": false, "kinetic_energy": "F 82%, P 18%", "motion": "bends PF₆ groups"}, {"frequency_cm-1": 554, "symmetry": "Ag", "relative_intensity": null, "raman_active": true, "kinetic_energy": "F 99%", "motion": "stretches P–F antisymmetrically"}, {"frequency_cm-1": 563, "symmetry": "Ag", "relative_intensity": null, "raman_active": true, "kinetic_energy": "F 84%", "motion": "stretches P–F antisymmetrically"}, {"frequency_cm-1": 583, "symmetry": "Au", "relative_intensity": 100, "raman_active": false, "kinetic_energy": "C 75%, H 18%", "motion": "bends C₁₂H₈N₆ groups"}, {"frequency_cm-1": 643, "symmetry": "Ag", "relative_intensity": null, "raman_active": true, "kinetic_energy": "C 61%, N 33%", "motion": "bends C₁₂H₈N₆ groups"}, {"frequency_cm-1": 652, "symmetry": "Au", "relative_intensity": 2, "raman_active": false, "kinetic_energy": "C 69%, N 23%", "motion": "bends C₁₂H₈N₆ groups"}, {"frequency_cm-1": 681, "symmetry": "Ag", "relative_intensity": null, "raman_active": true, "kinetic_energy": "N 68%, C 29%", "motion": "bends C₁₂H₈N₆ groups"}, {"frequency_cm-1": 687, "symmetry": "Ag", "relative_intensity": null, "raman_active": true, "kinetic_energy": "C 64%, N 31%", "motion": "bends C₁₂H₈N₆ groups"}, {"frequency_cm-1": 726, "symmetry": "Ag", "relative_intensity": null, "raman_active": true, "kinetic_energy": "F 100%", "motion": "stretches P–F symmetrically"}, {"frequency_cm-1": 747, "symmetry": "Au", "relative_intensity": 0, "raman_active": false, "kinetic_energy": "C 70%, N 20%", "motion": "bends C₁₂H₈N₆ groups"}, {"frequency_cm-1": 760, "symmetry": "Au", "relative_intensity": 1, "raman_active": false, "kinetic_energy": "C 43%, H 37%, N 16%", "motion": "bends C₁₂H₈N₆ groups"}, {"frequency_cm-1": 763, "symmetry": "Ag", "relative_intensity": null, "raman_active": true, "kinetic_energy": "C 50%, H 30%, N 20%", "motion": "bends C₁₂H₈N₆ groups"}, {"frequency_cm-1": 792, "symmetry": "Ag", "relative_intensity": null, "raman_active": true, "kinetic_energy": "H 54%, C 29%, N 17%", "motion": "bends C₁₂H₈N₆ groups"}, {"frequency_cm-1": 796, "symmetry": "Au", "relative_intensity": 27, "raman_active": false, "kinetic_energy": "C 35%, H 27%, P 20%", "motion": "bends C₁₂H₈N₆ groups"}, {"frequency_cm-1": 813, "symmetry": "Au", "relative_intensity": 79, "raman_active": false, "kinetic_energy": "P 59%, F 38%", "motion": "stretches P–F antisymmetrically"}, {"frequency_cm-1": 823, "symmetry": "Au", "relative_intensity": 48, "raman_active": false, "kinetic_energy": "P 51%, F 33%", "motion": "stretches P–F antisymmetrically"}, {"frequency_cm-1": 830, "symmetry": "Au", "relative_intensity": 82, "raman_active": false, "kinetic_energy": "P 47%, F 30%", "motion": "stretches P–F antisymmetrically"}, {"frequency_cm-1": 838, "symmetry": "Ag", "relative_intensity": null, "raman_active": true, "kinetic_energy": "N 69%, C 27%"}, {"frequency_cm-1": 859, "symmetry": "Ag", "relative_intensity": null, "raman_active": true, "kinetic_energy": "C 55%, N 37%", "motion": "bends C₁₂H₈N₆ groups"}, {"frequency_cm-1": 923, "symmetry": "Ag", "relative_intensity": null, "raman_active": true, "kinetic_energy": "H 74%, C 25%", "motion": "bends C₁₂H₈N₆ groups"}, {"frequency_cm-1": 925, "symmetry": "Au", "relative_intensity": 4, "raman_active": false, "kinetic_energy": "H 75%, C 24%", "motion": "bends C₁₂H₈N₆ groups"}, {"frequency_cm-1": 1002, "symmetry": "Ag", "relative_intensity": null, "raman_active": true, "kinetic_energy": "H 70%, C 30%", "motion": "bends C₁₂H₈N₆ groups"}, {"frequency_cm-1": 1003, "symmetry": "Au", "relative_intensity": 0, "raman_active": false, "kinetic_energy": "H 70%, C 29%", "motion": "bends C₁₂H₈N₆ groups"}, {"frequency_cm-1": 1028, "symmetry": "Ag", "relative_intensity": null, "raman_active": true, "kinetic_energy": "C 55%, N 39%"}, {"frequency_cm-1": 1034, "symmetry": "Au", "relative_intensity": 4, "raman_active": false, "kinetic_energy": "C 52%, N 40%"}, {"frequency_cm-1": 1040, "symmetry": "Au", "relative_intensity": 0, "raman_active": false, "kinetic_energy": "H 71%, C 27%", "motion": "bends C₁₂H₈N₆ groups"}, {"frequency_cm-1": 1040, "symmetry": "Ag", "relative_intensity": null, "raman_active": true, "kinetic_energy": "H 73%, C 26%", "motion": "bends C₁₂H₈N₆ groups"}, {"frequency_cm-1": 1058, "symmetry": "Ag", "relative_intensity": null, "raman_active": true, "kinetic_energy": "C 72%, N 18%"}, {"frequency_cm-1": 1059, "symmetry": "Au", "relative_intensity": 29, "raman_active": false, "kinetic_energy": "N 74%, C 24%"}, {"frequency_cm-1": 1070, "symmetry": "Au", "relative_intensity": 0, "raman_active": false, "kinetic_energy": "C 61%, H 29%"}, {"frequency_cm-1": 1082, "symmetry": "Au", "relative_intensity": 4, "raman_active": false, "kinetic_energy": "N 65%, C 21%", "motion": "bends C₁₂H₈N₆ groups"}, {"frequency_cm-1": 1083, "symmetry": "Ag", "relative_intensity": null, "raman_active": true, "kinetic_energy": "H 44%, C 44%"}, {"frequency_cm-1": 1121, "symmetry": "Au", "relative_intensity": 0, "raman_active": false, "kinetic_energy": "H 51%, C 28%, N 21%", "motion": "bends C₁₂H₈N₆ groups"}, {"frequency_cm-1": 1125, "symmetry": "Ag", "relative_intensity": null, "raman_active": true, "kinetic_energy": "H 57%, C 34%", "motion": "bends C₁₂H₈N₆ groups"}, {"frequency_cm-1": 1162, "symmetry": "Au", "relative_intensity": 27, "raman_active": false, "kinetic_energy": "C 49%, N 32%, H 19%"}, {"frequency_cm-1": 1186, "symmetry": "Au", "relative_intensity": 0, "raman_active": false, "kinetic_energy": "H 90%", "motion": "bends C₁₂H₈N₆ groups"}, {"frequency_cm-1": 1187, "symmetry": "Ag", "relative_intensity": null, "raman_active": true, "kinetic_energy": "H 91%", "motion": "bends C₁₂H₈N₆ groups"}, {"frequency_cm-1": 1271, "symmetry": "Au", "relative_intensity": 11, "raman_active": false, "kinetic_energy": "C 47%, N 30%, H 23%"}, {"frequency_cm-1": 1305, "symmetry": "Ag", "relative_intensity": null, "raman_active": true, "kinetic_energy": "H 47%, C 37%, N 16%"}, {"frequency_cm-1": 1322, "symmetry": "Au", "relative_intensity": 15, "raman_active": false, "kinetic_energy": "C 47%, N 31%, H 23%"}, {"frequency_cm-1": 1324, "symmetry": "Ag", "relative_intensity": null, "raman_active": true, "kinetic_energy": "C 64%, H 20%, N 16%"}, {"frequency_cm-1": 1347, "symmetry": "Ag", "relative_intensity": null, "raman_active": true, "kinetic_energy": "C 49%, N 41%"}, {"frequency_cm-1": 1358, "symmetry": "Au", "relative_intensity": 8, "raman_active": false, "kinetic_energy": "C 56%, H 28%, N 17%"}, {"frequency_cm-1": 1416, "symmetry": "Au", "relative_intensity": 49, "raman_active": false, "kinetic_energy": "C 65%, H 19%, N 16%"}, {"frequency_cm-1": 1427, "symmetry": "Ag", "relative_intensity": null, "raman_active": true, "kinetic_energy": "N 57%, C 38%"}, {"frequency_cm-1": 1451, "symmetry": "Ag", "relative_intensity": null, "raman_active": true, "kinetic_energy": "C 51%, H 32%, N 18%"}, {"frequency_cm-1": 1477, "symmetry": "Au", "relative_intensity": 3, "raman_active": false, "kinetic_energy": "C 56%, H 39%"}, {"frequency_cm-1": 1485, "symmetry": "Ag", "relative_intensity": null, "raman_active": true, "kinetic_energy": "C 61%, H 25%"}, {"frequency_cm-1": 1508, "symmetry": "Au", "relative_intensity": 1, "raman_active": false, "kinetic_energy": "C 64%, H 29%"}, {"frequency_cm-1": 1511, "symmetry": "Ag", "relative_intensity": null, "raman_active": true, "kinetic_energy": "C 63%, H 25%"}, {"frequency_cm-1": 1602, "symmetry": "Au", "relative_intensity": 4, "raman_active": false, "kinetic_energy": "C 78%", "motion": "stretches C–C"}, {"frequency_cm-1": 1605, "symmetry": "Ag", "relative_intensity": null, "raman_active": true, "kinetic_energy": "C 78%", "motion": "stretches C–C"}, {"frequency_cm-1": 1620, "symmetry": "Ag", "relative_intensity": null, "raman_active": true, "kinetic_energy": "C 85%", "motion": "stretches C–C"}, {"frequency_cm-1": 1621, "symmetry": "Au", "relative_intensity": 6, "raman_active": false, "kinetic_energy": "C 85%", "motion": "stretches C–C"}, {"frequency_cm-1": 3161, "symmetry": "Au", "relative_intensity": 3, "raman_active": false, "kinetic_energy": "H 92%", "motion": "stretches C–H"}, {"frequency_cm-1": 3161, "symmetry": "Ag", "relative_intensity": null, "raman_active": true, "kinetic_energy": "H 92%", "motion": "stretches C–H"}, {"frequency_cm-1": 3204, "symmetry": "Ag", "relative_intensity": null, "raman_active": true, "kinetic_energy": "H 92%", "motion": "stretches C–H"}, {"frequency_cm-1": 3204, "symmetry": "Au", "relative_intensity": 0, "raman_active": false, "kinetic_energy": "H 92%", "motion": "stretches C–H"}, {"frequency_cm-1": 3217, "symmetry": "Ag", "relative_intensity": null, "raman_active": true, "kinetic_energy": "H 92%", "motion": "stretches C–H"}, {"frequency_cm-1": 3218, "symmetry": "Au", "relative_intensity": 6, "raman_active": false, "kinetic_energy": "H 92%", "motion": "stretches C–H"}, {"frequency_cm-1": 3227, "symmetry": "Au", "relative_intensity": 11, "raman_active": false, "kinetic_energy": "H 91%", "motion": "stretches C–H"}, {"frequency_cm-1": 3229, "symmetry": "Ag", "relative_intensity": null, "raman_active": true, "kinetic_energy": "H 91%", "motion": "stretches C–H"}]}, "structure": {"cell": {"a": 7.39, "b": 7.347, "c": 7.712, "alpha": 64.16, "beta": 75.63, "gamma": 85.45}, "sites": [["Ag", "1a", 0, 0, 0], ["C", "2i", 0.1434, 0.6202, 0.9255], ["C", "2i", 0.3077, 0.7584, 0.8454], ["C", "2i", 0.3695, 0.1552, 0.313], ["C", "2i", 0.396, 0.9768, 0.291], ["C", "2i", 0.4271, 0.0614, 0.7988], ["C", "2i", 0.4801, 0.7094, 0.7564], ["P", "1g", 0, 0.5, 0.5], ["N", "2i", 0.0263, 0.3007, 0.0509], ["N", "2i", 0.1734, 0.4246, 0.9731], ["N", "2i", 0.282, 0.9321, 0.8656], ["H", "2i", 0.2338, 0.1891, 0.3831], ["H", "2i", 0.2823, 0.8682, 0.3414], ["H", "2i", 0.3994, 0.1984, 0.8201], ["H", "2i", 0.5048, 0.4313, 0.2582], ["F", "2i", 0.0448, 0.6635, 0.5733], ["F", "2i", 0.1433, 0.3469, 0.6173], ["F", "2i", 0.1695, 0.5977, 0.304]], "relaxed_in": "r²SCAN+rVV10", "starting_structure": "a measured one from the Crystallography Open Database"}, "ground_state": {"method": "r²SCAN+rVV10", "program": "dft", "energy_above_hull_meV_per_atom": 276, "magnetic_order": "none"}, "notes_on_the_results": {"notes": ["The second strongest line, at 830 cm⁻¹, is 82% as strong as the strongest, so a small error could make them change places.", "The Born charges, as means over directions and each element's atoms, are 0.74 for Ag, 0.11 for C, 4.24 for P, −0.28 for N, 0.14 for H and −0.96 for F. A line's dipole needn't follow from the mean Born charges, since their principal values run from −0.05 to 1.23 for Ag, from −1.41 to 2.61 for C, from −1.56 to 1.88 for N and from −1.44 to −0.62 for F.", "The lowest vibration at Γ, at 19i cm⁻¹, is too near zero to tell whether the crystal would distort."]}, "run_times": {"this_property": ["r²SCAN+rVV10 finite-difference Γ-point phonons with their ground state, 2 runs (34 atoms): 29 min (120 k-points) and 96 min (448 k-points) on 16 vCPUs (AMD EPYC).", "r²SCAN DFPT permittivity and Born charges with their ground state (34 atoms, 120 k-points, 210-point k-mesh for the density and further k-points of its own for the field's response): 8.3 min on 16 vCPUs (AMD EPYC).", "Together these used 36 vCPU-hours."]}}